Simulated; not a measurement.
{"material": "amorphous Hf₈₀Si₁₂Y₈ oxynitride with 34% N", "family": "amorphous high-κ oxides", "design": {"base": "Hf", "second": "Si", "second_percent": 12, "third": "Y", "third_percent": 8, "fourth": null, "fourth_percent": 0, "nitrogen": 34}, "nominal_atomic_percent": {"Hf": 29.9, "N": 21.29, "O": 41.33, "Si": 4.49, "Y": 2.99}, "method": "One cell of this glass, which learned potentials quenched from the melt and DFT then relaxed. One cell's values scatter about the glass's. Springs kept the hot anions from pairing. So fast a quench leaves more disorder than a real glass has, and the composition may really crystallise or unmix. VASP then calculated the cells in r²SCAN+rVV10 at one k-point, without spin. A cell counts as relaxed if no force is over 0.15 eV/Å. A learned potential proposes how the ions follow a strain or a field, and directions in which it slides are pinned. That can leave one cell's modulus a fifth too high. The moduli are Voigt's averages, an upper bound. Neighbours are counted within 1.32 times the cation's usual distance to its three nearest anions, and their means are over the cations. The mean bond length averages each kind of bond's median. The formation energy is from the elements' crystals and molecules, whose runs had their own cutoff and k-meshes, with no correction. The electrons' responses are plain r²SCAN's. The spectrum is of independent electrons on a finer mesh, with the empty bands raised by HSE06's shift. Tauc's line is fitted where α is 30,000 to 200,000 per cm, and no gap is given where it ends well below the cells' lowest transitions. The index is at 633 nm, from ε∞ in a finite field, with that spectrum's dispersion.", "check_against_measurements": {"summary": "Against measurements on dense films and bulk glasses of oxides and oxynitrides, this method's mean error, and its root-mean-square error in a change, were: density 1% low and 5% (45 cases); Young's modulus 18% low and 21% (29 cases); index 1% high and 3% (34 cases); dielectric constant κ 3% low and 37% (76 cases); Tauc gap 13% low and 23% (31 cases, and 1 with no value). Over amorphous materials of all sorts, they were 1% high and 2% for 50 bond lengths, and 1% high and 13% for 53 coordination numbers. No formation energy or thermal conductivity was compared.", "properties": {"density": {"bar": "met", "least_change_taken_as_resolved": "12%"}, "Young's modulus": {"bar": "missed, with an error in a change of 21% (23% among films), against a bar of 11% and 64% for predicting no change", "least_change_taken_as_resolved": "26%"}, "refractive index": {"bar": "missed, with an error in a change of 4.1% among films, against a bar of 3.5% and 19% for predicting no change", "least_change_taken_as_resolved": "7%"}, "dielectric constant κ": {"bar": "missed, with an error in a change of 37% (45% among films), against a bar of 15% and 90% for predicting no change", "least_change_taken_as_resolved": "57%"}, "Tauc gap": {"bar": "missed, with an error in a change of 23%, against a bar of 9% and 39% for predicting no change", "least_change_taken_as_resolved": "26%"}, "mean bond length": {"bar": "missed, with an error in a change of 2.7% among films, against a bar of 2% and 22% for predicting no change", "least_change_taken_as_resolved": "4%"}, "mean coordination number": {"bar": "missed, with an error in a change of 13% (15% among films), against a bar of 10% and 69% for predicting no change", "least_change_taken_as_resolved": "17%"}}}, "atoms_in_the_cell": {"Hf": 30, "N": 21, "O": 41, "Si": 4, "Y": 3}, "density_g_per_cm3": 8.253, "youngs_modulus_gpa": 116.39, "mean_coordination": 5.757, "mean_bond_length_angstrom": 2.103, "formation_energy_ev_per_atom": -2.899, "static_dielectric_constant": 19.595, "refractive_index": 2.202, "tauc_gap_ev": 3.66, "bulk_modulus_gpa": 90.005, "shear_modulus_gpa": 45.306, "electronic_dielectric_constant": 4.623, "hse06_gap_between_levels_at_gamma_ev": 3.813, "failures": [], "structure_from_the_learned_potential": {"cubic_cell_side_angstrom": 11.074, "positions_angstrom": {"Hf": [[2.933, 6.183, 2.405], [5.246, 0.324, 8.41], [6.792, 10.123, 5.353], [0.218, 1.615, 4.127], [3.54, 8.873, 7.41], [2.141, 7.84, 10.066], [7.966, 4.755, 1.303], [8.037, 2.19, 9.532], [10.189, 0.435, 6.753], [10.403, 5.058, 9.879], [7.884, 9.99, 9.98], [5.371, 6.811, 5.031], [2.488, 0.838, 6.469], [1.118, 10.514, 9.107], [9.942, 7.978, 0.275], [5.896, 2.844, 6.108], [7.129, 8.146, 2.383], [5.309, 2.828, 0.549], [3.883, 1.473, 3.096], [10.711, 6.615, 3.543], [0.347, 2.47, 9.287], [1.988, 2.717, 0.917], [7.322, 5.191, 7.976], [1.751, 10.554, 1.008], [4.281, 6.01, 7.992], [4.864, 10.693, 0.718], [7.089, 2.188, 3.258], [5.263, 7.427, 10.802], [1.855, 9.639, 4.13], [8.307, 5.385, 4.904]], "N": [[0.421, 10.964, 5.314], [0.938, 0.999, 10.802], [5.745, 1.161, 1.968], [4.994, 2.782, 4.257], [3.919, 7.165, 6.416], [3.297, 6.318, 0.284], [0.608, 9.186, 11.006], [4.086, 7.851, 9.121], [6.211, 3.954, 2.186], [3.579, 3.422, 2.083], [4.41, 5.606, 3.688], [1.0, 1.106, 7.832], [1.283, 4.115, 10.674], [3.552, 10.483, 2.767], [10.513, 2.522, 5.665], [5.288, 8.721, 1.548], [2.878, 8.035, 3.124], [0.067, 4.14, 8.098], [9.718, 3.096, 10.406], [1.577, 8.656, 8.226], [5.441, 8.731, 4.269]], "O": [[5.531, 9.878, 7.064], [8.215, 9.09, 0.751], [2.369, 1.604, 4.562], [8.97, 5.951, 8.745], [2.976, 10.106, 5.768], [8.497, 2.901, 1.986], [9.761, 7.979, 2.377], [8.814, 4.402, 6.699], [3.195, 9.616, 10.991], [6.952, 3.12, 8.033], [3.248, 10.832, 8.386], [0.611, 2.453, 2.266], [6.806, 6.552, 0.897], [7.702, 9.712, 3.537], [0.254, 6.894, 9.839], [3.9, 3.723, 10.423], [9.933, 6.468, 5.385], [0.4, 8.33, 4.393], [8.754, 10.159, 5.956], [5.962, 6.041, 9.257], [5.33, 1.122, 10.306], [0.673, 10.601, 2.694], [7.307, 0.352, 8.548], [9.503, 2.074, 7.987], [8.482, 0.61, 10.832], [9.183, 5.261, 3.062], [10.362, 10.162, 8.283], [7.397, 3.541, 4.823], [3.258, 1.096, 0.953], [7.048, 6.38, 6.338], [7.153, 6.677, 3.787], [9.498, 5.959, 0.454], [2.597, 5.561, 8.901], [5.251, 4.618, 6.803], [9.038, 8.428, 9.531], [5.942, 9.567, 10.223], [4.475, 1.597, 7.016], [6.684, 0.972, 5.109], [7.025, 3.547, 10.76], [1.146, 5.584, 2.853], [9.509, 0.914, 3.306]], "Si": [[4.813, 4.086, 3.148], [2.781, 4.916, 10.385], [4.323, 8.953, 2.988], [10.078, 3.434, 7.002]], "Y": [[10.451, 7.838, 7.938], [9.815, 9.851, 3.876], [9.913, 1.536, 1.149]]}}, "structure_relaxed_by_dft": {"cubic_cell_side_angstrom": 11.038, "positions_angstrom": {"Hf": [[2.923, 6.157, 2.406], [5.239, 0.258, 8.423], [6.778, 10.061, 5.349], [0.213, 1.601, 4.123], [3.516, 8.821, 7.362], [2.125, 7.812, 10.037], [7.944, 4.73, 1.304], [8.01, 2.19, 9.509], [10.132, 0.446, 6.758], [10.37, 5.051, 9.867], [7.898, 9.962, 9.876], [5.344, 6.809, 5.012], [2.523, 0.851, 6.482], [1.113, 10.488, 9.093], [9.893, 7.956, 0.254], [5.9, 2.803, 6.105], [7.144, 8.125, 2.344], [5.305, 2.839, 0.551], [3.879, 1.469, 3.094], [10.66, 6.586, 3.52], [0.379, 2.497, 9.25], [1.974, 2.703, 0.924], [7.269, 5.181, 7.948], [1.764, 10.51, 1.024], [4.241, 5.966, 7.962], [4.872, 10.679, 0.701], [7.123, 2.151, 3.259], [5.245, 7.411, 10.745], [1.839, 9.635, 4.119], [8.266, 5.373, 4.888]], "N": [[0.379, 10.907, 5.302], [0.949, 1.011, 10.78], [5.738, 1.148, 1.973], [4.962, 2.767, 4.275], [3.856, 7.101, 6.385], [3.314, 6.308, 0.288], [0.592, 9.171, 10.988], [4.078, 7.812, 9.071], [6.216, 3.944, 2.207], [3.593, 3.405, 2.077], [4.396, 5.583, 3.697], [0.992, 1.098, 7.813], [1.294, 4.099, 10.639], [3.507, 10.441, 2.735], [10.46, 2.5, 5.658], [5.292, 8.718, 1.524], [2.869, 8.007, 3.109], [0.073, 4.155, 8.06], [9.703, 3.083, 10.388], [1.549, 8.626, 8.195], [5.402, 8.726, 4.264]], "O": [[5.515, 9.805, 7.047], [8.178, 9.09, 0.7], [2.357, 1.56, 4.548], [8.929, 5.898, 8.736], [2.964, 10.088, 5.753], [8.483, 2.868, 1.949], [9.647, 7.935, 2.372], [8.769, 4.398, 6.676], [3.181, 9.572, 10.931], [6.932, 3.121, 8.018], [3.222, 10.794, 8.36], [0.607, 2.438, 2.27], [6.804, 6.545, 0.88], [7.667, 9.692, 3.524], [0.239, 6.89, 9.848], [3.908, 3.729, 10.369], [9.9, 6.462, 5.377], [0.404, 8.295, 4.342], [8.727, 10.062, 5.977], [5.934, 6.03, 9.23], [5.366, 1.168, 10.272], [0.641, 10.586, 2.685], [7.297, 0.365, 8.46], [9.465, 2.094, 7.965], [8.477, 0.602, 10.758], [9.16, 5.21, 3.076], [10.295, 10.158, 8.314], [7.382, 3.521, 4.804], [3.265, 1.093, 0.941], [7.007, 6.398, 6.311], [7.125, 6.658, 3.754], [9.474, 5.94, 0.481], [2.542, 5.592, 8.889], [5.268, 4.6, 6.786], [8.997, 8.353, 9.469], [5.916, 9.616, 10.113], [4.473, 1.565, 7.006], [6.678, 0.952, 5.11], [7.017, 3.561, 10.737], [1.125, 5.564, 2.795], [9.426, 0.921, 3.318]], "Si": [[4.814, 4.065, 3.164], [2.778, 4.917, 10.36], [4.315, 8.924, 2.96], [10.038, 3.437, 6.973]], "Y": [[10.42, 7.792, 7.869], [9.774, 9.808, 3.885], [9.894, 1.489, 1.141]]}}, "run_times": ["melt and quench on the learned potential PET-MAD-S 1.6 (with VASP's single points, to correct its pressure), 6 runs (99 atoms): 4,482 to 7,020 s each on 4 vCPUs (AMD EPYC, Intel Xeon).", "r²SCAN+rVV10 relaxation in VASP, 6 runs (99 atoms): 401 to 984 s each on 16 vCPUs (AMD EPYC, Intel Xeon).", "r²SCAN response to a field in VASP, 4 runs (99 atoms): 1,060 to 2,774 s each on 16 vCPUs (AMD EPYC, Intel Xeon).", "r²SCAN+rVV10 force constants in VASP, 4 runs (99 atoms): 533 to 1,058 s each on 16 vCPUs (AMD EPYC, Intel Xeon).", "r²SCAN+rVV10 elastic constants in VASP, 6 runs (99 atoms): 1,027 to 1,547 s each on 16 vCPUs (AMD EPYC, Intel Xeon).", "HSE06 levels in VASP, 4 runs (99 atoms): 301 to 418 s each on 16 vCPUs (AMD EPYC).", "r²SCAN optical spectrum in VASP, 4 runs (99 atoms): 500 to 903 s each on 16 vCPUs (AMD EPYC, Intel Xeon)."]}